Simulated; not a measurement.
{"formula": "GeSbS", "space_group": "Pnna", "property": "band gap under pressure", "method": {"name": "r²SCAN+rVV10, from cells of slightly less and more volume with the shape and atoms relaxed, at 0 K", "program": "dft", "known_error": "In our tests of r²SCAN on nine mostly stiff crystals without moments, the gap's dE/d ln V was on average 1.0 eV from the measured one and its dE/dP 7 meV per GPa, though a soft crystal's error per GPa can be many times that."}, "notes": ["Its molecules, chains or layers are only weakly bound to one another, so the modulus, and any slope per GPa, is rough.", "The slopes leave out spin–orbit coupling, which can change them.", "The remaining notes are on the crystal's structure and ground state.", "The gap in r²SCAN+rVV10 is typically 20 to 30% too narrow, by our tests."], "values": {"gap_slope_with_pressure_meV_per_GPa": -154, "gap_slope_with_log_volume_eV": 2.45, "least_direct_gap_slope_with_log_volume_eV": 2.74, "hydrostatic_bulk_modulus_GPa": 15.9}, "structure": {"cell": {"a": 5.291, "b": 10.404, "c": 12.58}, "sites": [["Ge", "4c", 0.25, 0, 0.2489], ["Ge", "4d", 0.6685, 0.25, 0.25], ["Sb", "8e", 0.0779, 0.6053, 0.8856], ["S", "8e", 0.077, 0.6405, 0.3646]], "relaxed_in": "r²SCAN+rVV10", "starting_structure": "a guess, made by putting other elements into a known structure and scaling its cell"}, "ground_state": {"method": "r²SCAN+rVV10", "program": "dft", "energy_above_hull_meV_per_atom": 15, "band_gap_eV": 1.66, "band_gap_with_spin_orbit_eV": 1.63, "magnetic_order": "none"}, "notes_on_the_results": {"notes": ["With 2% less and more volume (steps of 0.02 in ln V), and the shape and atoms relaxed, the pressure changes by +0.35 and −0.29 GPa, which is a bulk modulus of 15.9 GPa. Each 1% of volume changes a by 0.09%, b by 0.03% and c by 0.88%.", "The r²SCAN+rVV10 gap changes by −49 meV when squeezed and by +49 meV when stretched, so dE/d ln V is 2.45 eV and dE/dP is −154.0 meV per GPa.", "The least direct gap changes by −55 meV when squeezed and by +55 meV when stretched, so its dE/d ln V is 2.74 eV and its dE/dP is −171.8 meV per GPa."]}, "run_times": {"this_property": ["r²SCAN+rVV10 relaxation in a fixed cell, 6 runs (24 atoms, 60 k-points): from 15 s (1 step) to 41 s (6 steps) on 16 vCPUs (AMD EPYC), summing to 3.0 min.", "r²SCAN+rVV10 single point with band energies, 3 runs (24 atoms, 16 k-points, bands at 34 k-points): 13 to 18 s each on 16 vCPUs (AMD EPYC), summing to 48 s.", "Together these used 60 vCPU-minutes."]}}